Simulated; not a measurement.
{"formula": "RbInP2O7", "space_group": "P2_1/c", "property": "surface energy and band edges", "of": {"face": "(1 0 0)", "termination": "O, with O at 0.50 Å and PO at 0.92 Å beneath it as cut"}, "method": {"name": "r²SCAN on a slab, with HSE06 for the band edges that are marked so", "program": "dft", "known_error": "In our tests on ten faces, ionisation energies were on average 0.4 eV off in HSE06 and 0.8 in r²SCAN, and up to 1.1 and 1.7 too low (MgO), and seven faces' affinities 0.3 and 0.4 eV off on average, and up to 0.9 and 1.2; the surface energy is untested."}, "notes": ["The band edges are the crystal's own, and leave out the face's states in the gap.", "The cut parts a slightly buckled plane of atoms, and a face that ends in the whole plane can have very different values.", "The cut breaks 17.9 Rb–O (2.87 to 3.34 Å) and 4.5 In–O (2.15 Å) bonds per nm², for the two new faces together.", "The slab is bare and stoichiometric. A learned potential (PET-OMat) chose its cut and starting positions, from which r²SCAN relaxed it, with its middle held. A reconstruction may have been missed.", "The remaining notes are on the crystal's structure and ground state.", "The gap in r²SCAN is typically 20 to 30% too narrow, by our tests."], "values": {"surface_energy_J_per_m2": 0.66, "ionisation_energy_eV": 7.81, "electron_affinity_eV": 2.97, "ionisation_energy_hse06_eV": 8.69, "electron_affinity_hse06_eV": 2.68, "gap_at_face_eV": 3.69, "filled_surface_states_above_valence_top_eV": 0.81, "empty_surface_states_below_conduction_bottom_eV": 0.35, "tensile_surface_stress_averaged_over_directions_N_per_m": 1.0, "outer_atoms_move_out_from_slab_middle_A": {"O": -0.15}}, "structure": {"cell": {"a": 7.553, "b": 10.481, "c": 8.536, "beta": 105.56}, "sites": [["Rb", "4e", 0.1844, 0.1818, 0.0536], ["In", "4e", 0.2362, 0.5992, 0.2573], ["P", "4e", 0.1302, 0.5988, 0.8257], ["P", "4e", 0.4375, 0.6364, 0.6889], ["O", "4e", 0.0067, 0.0016, 0.2215], ["O", "4e", 0.0755, 0.731, 0.7539], ["O", "4e", 0.1371, 0.5913, 0.0022], ["O", "4e", 0.3232, 0.604, 0.5194], ["O", "4e", 0.335, 0.5687, 0.8109], ["O", "4e", 0.3697, 0.0805, 0.7672], ["O", "4e", 0.4528, 0.7217, 0.2302]], "relaxed_in": "r²SCAN", "starting_structure": "a measured one from the Crystallography Open Database", "slab": {"atoms": 132, "thickness_A": 21.8, "surface_cell": {"a": 8.54, "b": 10.48, "gamma": 90.0}}}, "ground_state": {"method": "r²SCAN", "program": "dft", "energy_above_hull_meV_per_atom": 0, "magnetic_order": "none"}, "run_times": {"this_property": ["The learned potential PET-OMat, first guess at the structure, which DFT may not use (44 atoms): 16 s on 4 vCPUs (Intel Xeon).", "The learned potential PET-OMat, screening and relaxations of candidate slabs, 4 runs: from 3.4 min (at most 128 atoms, 1 face) to 21 min (at most 200 atoms, 7 faces) on 16 vCPUs (AMD EPYC), summing to 42 min.", "r²SCAN relaxation in a fixed cell, 6 runs (cell with vacuum): from 30 s (88 atoms, 4 k-points, 8 steps) to 3.2 min (132 atoms, 4 k-points, 9 steps) on 16 vCPUs, summing to 13 min.", "r²SCAN single point, 12 runs: from 7 s (44 atoms, 18 k-points) to 95 s (132 atoms, 6 k-points, cell with vacuum) on 16 vCPUs, summing to 7.6 min.", "r²SCAN single point with band energies, 3 runs (132 atoms, 6 k-points, cell with vacuum): from 4.0 min (bands at 14 k-points) to 5.2 min (bands at 17 k-points) on 16 vCPUs (Intel Xeon), summing to 14 min.", "r²SCAN single point with band energies, 2 runs (44 atoms, bands at 1 k-point): 37 s (8 k-points) and 44 s (12 k-points) on 4 vCPUs (Intel Xeon).", "HSE06 single point (44 atoms, 8 k-points): 32 s on 32 vCPUs (Intel Xeon).", "HSE06 single point, 3 runs (88 atoms, cell with vacuum): from 2.1 min (2 k-points) to 3.9 min (4 k-points) on 16 vCPUs (Intel Xeon), summing to 8.4 min.", "Together these used 23 vCPU-hours.", "These runs were for 3 cuts of its faces together."]}}